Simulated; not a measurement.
{"formula": "Pu2H4Se", "space_group": "R-3m", "property": "orbital make-up of the electronic states", "method": {"name": "r²SCAN, with Löwdin's projections of the states", "program": "our DFT code", "known_error": "In our tests on 61 crystals, our DFT code and VASP agreed within 0.05 eV on a centre and 1 point on a share nine times in ten, but another choice of orbitals often changes a share by 10 to 60% of itself, and typically moves a centre by 0.1 eV, or by 0.3 for an early metal's d and 0.7 for a metal's p."}, "notes": ["Our DFT code projects the states on free atoms' orbitals, made orthogonal by Löwdin's method, and our own script averages over energy, so counts and shares are approximate.", "A shell's centre is the mean energy of the middle 80% of its filled states, over all its element's atoms, and its marks are the means around their 10% and 90% points. Its count includes its share of the bonds, so a formally empty shell has one too.", "Energies are from the valence-band top, and states are counted down to −12 eV, or −17 for Pu 6d and Se 4p. A shell may have gaps between its marks, so its centre is a mean and needn't be a level. Weight in a distant band can pull a mark far out, and the centre too.", "In reality the 5f states of Pu are much changed by spin–orbit coupling and by correlation, which are left out, so their figures are only a rough guide.", "The shares of the highest filled and the lowest empty state are means over any states that are degenerate with them. Those within 0.3 eV can differ, since a flatter band nearby can outweigh that state.", "The rest of the states lies in shells that aren't named, such as most elements' outer s, or in no orbital, as between the atoms. Most metals' empty p shells aren't projected on, so their neighbours' counts and shares take in part of that weight.", "The d shell of Pu is wide enough to take in part of the neighbours' states, so its weight in the filled states can be too high.", "These states are calculated without spin–orbit coupling, which would split Se 4p.", "The remaining notes are on the crystal's structure and ground state.", "A partly filled 5f shell has several states in r²SCAN, and a calculation can end in one that is up to 0.1 eV per atom above the lowest, with another gap and another ranking of the magnetic orders.", "r²SCAN puts the filled 5f levels of plutonium too high and the empty ones too low, so the real gap may be much wider than r²SCAN's.", "The ground state's two gaps alone don't show whether spin–orbit coupling has inverted the bands.", "With spin–orbit coupling a gap in r²SCAN is usually too narrow, unless the bands are inverted, so it needn't be nearer the real one than the gap without.", "r²SCAN can choose the wrong magnetic order, or give one to a crystal that really has none."], "caution": "The crystal's structure or ground state is in some doubt; see the notes after the results.", "values": {"filled_shells": {"Pu 6d": {"electrons_per_atom": 2.1, "centre_eV": null, "lower_mark_eV": null, "upper_mark_eV": -1.9}, "Pu 5f": {"electrons_per_atom": 5.3, "centre_eV": -0.8, "lower_mark_eV": -2.1, "upper_mark_eV": -0.1}, "H 1s": {"electrons_per_atom": 1.0, "centre_eV": -3.63, "lower_mark_eV": -5.5, "upper_mark_eV": -2.4}, "Se 4p": {"electrons_per_atom": 4.3, "centre_eV": -2.94, "lower_mark_eV": -4.5, "upper_mark_eV": -1.8}}, "shares_within_0.3_eV_of_the_valence_band_top_percent": {"Pu 5f": 91, "Se 4p": 4, "Pu 6d": 3, "H 1s": 1, "the rest": 1}, "shares_within_0.3_eV_of_the_conduction_band_bottom_percent": {"Pu 5f": 93, "Pu 6d": 4, "Se 4p": 1, "H 1s": 1, "the rest": 1}, "shares_of_the_highest_filled_state_percent": {"Pu 5f": 89, "Pu 6d": 5, "Se 4p": 3, "H 1s": 2, "the rest": 1}, "shares_of_the_lowest_empty_state_percent": {"Pu 5f": 64, "Pu 6d": 30, "Se 4p": 3, "H 1s": 1, "the rest": 2}}, "structure": {"cell": {"a": 3.864, "c": 21.888}, "sites": [["Pu", "6c", 0, 0, 0.2415], ["H", "6c", 0, 0, 0.1368], ["H", "6c", 0, 0, 0.4349], ["Se", "3a", 0, 0, 0]], "relaxed_in": "r²SCAN", "starting_structure": "a calculated one from the Alexandria database"}, "ground_state": {"method": "r²SCAN", "program": "our DFT code", "energy_above_hull_meV_per_atom": 0, "magnetic_order": "antiferromagnetic"}, "notes_on_the_results": {"notes": ["Part of Pu 6d lies far down, among the s bands, which pull its lower mark down to −7.9 eV, and can pull its centre too, which comes out at −3.69 eV, so neither is given as a value.", "The remaining notes are on the crystal's structure and ground state.", "The ground state's moments on plutonium are the spins alone, without the orbital moments that spin–orbit coupling brings. The real moments on plutonium, and their order, may be quite different, or they may vanish."]}, "run_times": {"this_property": ["Our DFT code, r²SCAN single point with density of states (7 atoms, 9×9×9 k-mesh, 17×17×17 k-mesh for the density of states, spin-polarised): 55 s on 16 vCPUs (Intel Xeon)."]}}